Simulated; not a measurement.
{"formula": "ScAl3C3", "space_group": "P6_3/mmc", "property": "infrared spectrum", "method": {"name": "r²SCAN, from the harmonic vibrations at Γ and the Born charges", "program": "dft", "known_error": "In our tests of r²SCAN on 200 measured infrared and Raman lines of 41 crystals, half of the frequencies were within 1.6% and nine in ten within 7%, soft ones worst, but no intensity was compared with a measurement."}, "notes": ["By symmetry, the optical modes are 2A1g + 2E1g + 4E2g, seen in Raman spectra alone; 4A2u + 4E1u, seen in infrared spectra alone; and 4B1g + 3B2u + 3E2u, seen in neither.", "Only a few kinds of bond are examined in naming a mode's motion, so it may also stretch others.", "The lines are at their harmonic, transverse frequencies. Stability away from Γ wasn't calculated. Intensities are areas, averaged over directions and for a mole of the formula as it's written. A relative one has the largest as 100, and is null where symmetry forbids the line. Brackets give the direction of the field that is absorbed. Only the main shares of the kinetic energy are given.", "The remaining notes are on the crystal's structure and ground state.", "In an intermetallic compound, boride, carbide or silicide of a transition metal, the gap in r²SCAN can be too wide as well as too narrow."], "caution": "Some of these results are doubtful; see the notes after them.", "values": {"infrared_active_lines": 8, "strongest_line_cm-1": null}, "structure": {"cell": {"a": 3.346, "c": 16.722}, "sites": [["Sc", "2a", 0, 0, 0], ["Al", "2c", "1/3", "2/3", 0.25], ["Al", "4f", "1/3", "2/3", 0.6295], ["C", "2d", "1/3", "2/3", 0.75], ["C", "4f", "1/3", "2/3", 0.0869]], "relaxed_in": "r²SCAN", "starting_structure": "a calculated one from the Materials Project"}, "ground_state": {"method": "r²SCAN", "program": "dft", "energy_above_hull_meV_per_atom": 0, "magnetic_order": "none"}, "notes_on_the_results": {"notes": ["In r²SCAN the gap is only 0.29 eV, under the 0.3 eV that we ask of an infrared spectrum. So the spectrum's numbers are only as calculated, and none but the number of lines counts as a value.", "The Born charges, as means over directions and each element's atoms, are 3.67 for Sc, 2.58 for Al and −3.81 for C. A line's dipole needn't follow from the mean Born charges, since their principal values run from 2.22 to 3.90 for Al and from −4.69 to −2.72 for C.", "The remaining notes are on the crystal's structure and ground state.", "The crystal's relaxation began in space group P6_3mc with 14 atoms in the primitive cell, and ended within 0.03 Å of the higher symmetry of space group P6_3/mmc."]}, "run_times": {"this_property": ["r²SCAN DFPT Γ-point phonons, permittivity and Born charges with their ground state (14 atoms, 128 k-points, 363-point k-mesh for the density and further k-points of its own for the field's response): 42 s on 16 vCPUs (AMD EPYC).", "r²SCAN DFPT Γ-point phonons with their ground state (14 atoms, 507 k-points): 35 s on 16 vCPUs (AMD EPYC).", "Together these used 21 vCPU-minutes."]}}